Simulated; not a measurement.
{"formula": "Pu(BH4)3", "space_group": "Fm-3c", "property": "band gap", "method": {"name": "HSE06, without phonons or spin–orbit coupling", "program": "dft", "known_error": "We have no test on such magnets, and in our tests on four magnetic dioxides of actinides HSE06 missed the measured gap by 0.3 eV on average."}, "notes": ["Whether the gap is direct is judged in the zone of the magnetic cell, which is twice as large as the crystal's primitive cell and folds its bands.", "Spin–orbit coupling, which is left out, splits a partly filled f shell, and may change this gap markedly.", "The remaining notes are on the crystal's structure and ground state.", "A partly filled 5f shell has several states in r²SCAN, and a calculation can end in one that is up to 0.1 eV per atom above the lowest, with another gap and another ranking of the magnetic orders.", "r²SCAN puts the filled 5f levels of plutonium too high and the empty ones too low, so the real gap may be much wider than r²SCAN's.", "r²SCAN can choose the wrong magnetic order, or give one to a crystal that really has none."], "caution": "The crystal's structure or ground state is in some doubt; see the notes after the results.", "structure": {"cell": {"a": 11.292}, "sites": [["Pu", "8b", 0, 0, 0], ["B", "24c", 0.25, 0, 0], ["H", "96i", 0, 0.0902, 0.1894]], "relaxed_in": "r²SCAN", "starting_structure": "a guess, made by putting other elements into another crystal's structure, and relaxing or resizing it with learned potentials"}, "values": {"band_gap_eV": 3.2, "gap_type": "direct", "least_direct_gap_eV": 3.2, "band_gap_with_spin_orbit_eV": null}, "ground_state": {"method": "r²SCAN", "program": "dft", "energy_above_hull_meV_per_atom": 0, "band_gap_eV": 0.73, "band_gap_with_spin_orbit_eV": 0.56, "magnetic_order": "antiferromagnetic"}, "notes_on_the_results": {"notes": ["HSE06 with spin–orbit coupling isn't set up here for magnets. The change that the coupling makes in r²SCAN would leave a gap of 3.04 eV, but what it does to this partly filled shell there needn't hold in HSE06.", "The remaining notes are on the crystal's structure and ground state.", "The ground state's moments on plutonium are the spins alone, without the orbital moments that spin–orbit coupling brings. The real moments on plutonium, and their order, may be quite different, or they may vanish.", "In its magnetic order, a distortion shifts atoms by up to 0.03 Å, which is averaged out in the structure that is given."]}, "run_times": {"this_property": ["HSE06 single point with band energies, 2 runs (64 atoms, 18 k-points, bands at 4 k-points, spin-polarised): 7.7 to 11 min each on 32 vCPUs (Intel Xeon).", "PBEsol+U single point, 2 runs (64 atoms, 4 k-points, spin-polarised): 29 to 37 s each on 4 vCPUs (Intel Xeon).", "PBEsol+U search for the lowest filling of the orbitals (64 atoms, 4 k-points, spin-polarised, light settings): 5.2 min on 4 vCPUs (Intel Xeon).", "Together these used 11 vCPU-hours."]}}